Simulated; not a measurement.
{"formula": "FeF3", "space_group": "R-3", "property": "band gap", "method": {"name": "HSE06, without phonons or spin–orbit coupling", "program": "dft", "known_error": "In our tests on 44 magnetic insulators of 3d metals, HSE06 missed the measured gap, mostly an edge of absorption, by 0.7 eV on average, and was usually too wide."}, "notes": ["HSE06's band edges were sought on its k-mesh, at points where the ground state's bands lie at or near their edges, and where its own levels pointed to a narrower gap. So a place that symmetry doesn't fix is usually taken from those bands, and is only rough.", "Excitations within a partly filled d shell can absorb light far below this gap.", "Coordinates of k are in the reciprocal axes of the conventional cell.", "The remaining notes are on the crystal's structure and ground state.", "r²SCAN+U+rVV10 can choose the wrong magnetic order, or give one to a crystal that really has none."], "structure": {"cell": {"a": 5.261, "c": 13.328}, "sites": [["Fe", "6c", 0, 0, 0.1681], ["F", "18f", 0.0015, 0.3775, 0.5773]], "relaxed_in": "r²SCAN+U+rVV10 (U = 2.5 eV on Fe)", "starting_structure": "a calculated one from the Open Quantum Materials Database"}, "values": {"band_gap_eV": 5.17, "gap_type": "indirect, but nearly direct", "valence_top_at": "near k = (0, 0, 0.47)", "conduction_bottom_at": "zone-boundary point k = (0, 0, 1.5)", "least_direct_gap_eV": 5.18, "least_direct_gap_at": "near k = (0, 0, 0.47)", "sizes_of_the_largest_moments_within_atomic_spheres_μB": {"Fe": 4.12}}, "measured": ["Measured on FeF3 (pyrochlore, Fd-3m): ordered moment 3.32 μB (for Fe, neutron diffraction).", "Measured on FeF3 (Fd-3m): ordered moment 3.32 μB (for Fe, by neutron scattering)."], "ground_state": {"method": "r²SCAN+U+rVV10", "program": "dft", "energy_above_hull_meV_per_atom": 124, "band_gap_eV": 3.84, "magnetic_order": "antiferromagnetic"}, "notes_on_the_results": {"notes": ["The remaining notes are on the crystal's structure and ground state.", "The crystal lies 124 meV per atom above another structure of this formula, a measured one (COD 1000476) in space group R-3c."]}, "run_times": {"this_property": ["HSE06 single point with band energies (8 atoms, 4×4×4 k-mesh, bands at 1 k-point, spin-polarised): 17 s on 16 vCPUs (Intel Xeon)."]}}